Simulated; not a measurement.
{"material": "amorphous SiO₂/largely crystalline HfO₂ with an oxide layer of 75% Nb and 25% Li", "family": "dipole layers between amorphous silica and largely crystalline hafnia", "design": {"dopant": "Li", "codopant": "Nb", "share": 75}, "added_cations_1e14_per_cm2": {"Li": 1.81, "Nb": 5.44}, "method": "Learned potentials made this structure. NEP89 quenched the two films, and PET-MAD relaxed them, and then, with every mass set to 25 u, melted the middle of the stack at 5000 K, held it at 3200 K for 4.5 ps, cooled it to 1400 K in 9 ps and then to 100 K, and relaxed it. r²SCAN at 500 eV (PAW, Γ point, dipole correction) then relaxed it for up to 12 steps, towards 0.12 eV/Å. Atoms tagged 0 stayed where the potentials put them, and those tagged 2 moved as one body. The undoped stacks' and crystalline oxides' values were calculated beforehand in the DFT code, with the same PAW files. A threshold shift is the vacuum step of a blank, which is the same stack with a layer of HfO₂, less this stack's.", "check_against_measurements": "This method missed its check: for six elements, differences between mean shifts were 0.32 V off, where 0.25 was allowed and predicting no change gives 0.44. That supports a large change's direction, and not its size. The other quantities are unchecked. No measured shift was compared for Li. No measured shift was compared for Nb.", "limits": "There is no silicon channel, gate metal or fixed charge, and the layer was put at the interface by hand. The potentials have no explicit long-range electrostatics. PET-MAD's energies favour large dipoles more than r²SCAN's do, so it probably exaggerates differences between layers. The slab's free faces can set its gap. The melt's height is fixed by an assumed volume for each oxide, which the added thickness mostly repeats.", "note": "This is one small glass. Its step scatters from glass to glass by 0.6 to 1.2 V, depending on the layer, so only the mean of many is a prediction. A state's shares are as the DFT code divides it among the atoms, and another division would give other shares.", "zero_of_the_shifts": "The blank only adds HfO₂ to HfO₂, which should shift nothing, yet its vacuum step lies 0.26 ± 0.05 V from that of the stack with no layer, for an unknown cause. So the zero of these shifts is unsure by about that much, and those from the blank were mostly more negative than the measured ones.", "threshold_shift_of_all_cells_V": {"mean": -0.38, "standard_error": 0.066, "cells": 128, "mean_from_the_stack_with_no_layer": -0.116}, "r2SCAN": {"vacuum_step_hafnia_less_silica_eV": -2.308, "slab_gap_eV": 2.432, "highest_filled_state_shares": {"O": 0.92, "Si": 0.04, "Hf": 0.0, "Li": 0.03, "Nb": 0.0}, "lowest_empty_state_shares": {"O": 0.32, "Si": 0.0, "Hf": 0.04, "Li": 0.0, "Nb": 0.64}, "threshold_shift_V": 0.309, "largest_force_left_eV_per_angstrom": 0.108, "dopants": {"Li": {"effective_coordination_number": 2.92, "oxygen_bond_angstrom": 1.907, "share_of_its_oxygens_on_Si": 0.2, "share_of_its_oxygens_on_Hf": 0.6}, "Nb": {"effective_coordination_number": 4.91, "oxygen_bond_angstrom": 1.942, "share_of_its_oxygens_on_Si": 0.0, "share_of_its_oxygens_on_Hf": 0.81}}, "Si_O_Si_bridges": 47, "oxygens_on_one_Si": 2, "O_O_bonds": 0}, "HSE06_on_that_structure": {"vacuum_step_hafnia_less_silica_eV": -2.451, "slab_gap_eV": 3.57}, "structure_from_the_learned_potentials": {"cell_angstrom": [10.5, 10.5, 29.0], "elements": "O O O O Si O O Si O O O Si O O Si O O Si O O O O O O O O O O Si O Si O Si O O Si O Si O O O O Si O Si O O Si O O Si Si Si O O Si O O O O O Si Si O Si Si O Si Si Si O O O O O O O O O O O Hf Hf O Hf Hf O O O O O O O O O O O O O Hf O Hf O Hf O O O Hf O O O O Hf O O O O O Hf O Hf O Hf Hf Hf Hf Hf Hf Hf Hf O O O Hf Hf O O Hf O O O Hf O Hf O O Li Nb O O O Li Nb O O Nb O O O O O Nb O Nb Nb O O O", "tags": "101111010100111100110011010010011000100010010101010101110000000101001001112111112221212111222121222222121211122211112212112111112122122222221112111111111111111111111111", "positions_angstrom": [[1.459, 1.964, 9.811], [8.316, 8.392, 5.352], [5.164, 4.109, 11.531], [1.601, 0.438, 11.94], [1.627, 1.978, 11.442], [9.273, 3.788, 16.416], [6.318, 6.711, 5.173], [4.67, 2.538, 11.451], [1.421, 1.264, 5.427], [6.606, 0.328, 10.146], [6.534, 1.057, 5.852], [5.37, 5.598, 5.865], [4.347, 9.481, 10.237], [4.384, 5.094, 9.423], [8.812, 8.919, 12.733], [0.368, 2.859, 11.965], [9.181, 1.003, 5.493], [1.27, 0.757, 8.724], [7.706, 10.118, 12.467], [8.451, 1.804, 11.295], [0.269, 9.429, 5.628], [5.67, 9.144, 5.66], [8.179, 7.52, 12.111], [3.272, 7.442, 9.012], [2.613, 5.385, 7.468], [6.651, 6.155, 10.486], [7.86, 4.992, 8.029], [8.038, 2.604, 7.21], [5.173, 5.56, 10.765], [3.978, 0.631, 5.628], [2.709, 4.539, 6.084], [9.177, 6.262, 9.879], [3.56, 8.069, 10.498], [3.137, 3.019, 6.381], [5.168, 0.045, 7.925], [8.206, 8.943, 8.252], [1.024, 9.917, 9.594], [0.126, 0.5, 6.01], [1.202, 4.577, 5.491], [2.591, 0.856, 7.797], [9.99, 8.853, 18.28], [9.595, 8.329, 7.673], [6.825, 8.054, 5.934], [4.342, 6.878, 11.323], [2.78, 1.459, 6.296], [4.46, 1.705, 10.036], [8.992, 4.563, 5.69], [7.981, 7.104, 10.572], [10.44, 6.802, 5.699], [5.879, 1.707, 12.213], [10.389, 5.257, 6.172], [1.082, 9.582, 11.202], [3.793, 6.082, 8.308], [10.166, 9.193, 11.824], [9.435, 3.722, 9.906], [7.18, 0.855, 11.582], [3.939, 5.173, 5.196], [8.042, 10.459, 7.686], [7.034, 8.044, 7.563], [0.086, 0.824, 7.623], [4.993, 6.322, 7.265], [9.786, 8.22, 6.058], [7.77, 4.099, 6.679], [8.006, 8.565, 9.802], [9.235, 4.966, 8.898], [5.11, 0.254, 9.543], [6.305, 4.276, 6.021], [5.329, 0.082, 6.302], [9.315, 3.17, 11.448], [7.97, 1.132, 6.574], [10.423, 5.112, 7.806], [2.203, 8.407, 11.32], [7.896, 5.449, 18.39], [3.904, 3.38, 16.513], [5.811, 7.072, 23.773], [9.218, 6.924, 16.714], [7.311, 3.567, 19.974], [7.634, 1.91, 18.096], [4.662, 0.06, 20.19], [1.542, 6.898, 16.559], [8.574, 1.821, 22.011], [1.854, 8.818, 23.399], [4.44, 0.069, 22.3], [4.213, 1.524, 14.915], [9.688, 3.571, 22.3], [6.226, 5.357, 19.68], [5.852, 5.316, 21.817], [4.579, 8.987, 18.178], [2.011, 7.262, 19.681], [9.985, 7.05, 20.083], [8.253, 7.067, 23.825], [3.002, 0.069, 23.824], [3.325, 5.319, 22.012], [10.229, 1.991, 18.107], [0.561, 7.071, 23.771], [10.018, 3.537, 20.185], [5.811, 3.568, 23.775], [0.604, 8.817, 21.814], [3.002, 3.568, 23.827], [1.853, 5.318, 23.399], [8.253, 0.068, 23.823], [7.106, 8.818, 23.4], [2.06, 0.082, 20.111], [1.854, 1.817, 23.399], [2.778, 5.346, 18.405], [0.602, 5.319, 21.813], [0.015, 5.091, 18.165], [0.837, 8.895, 19.716], [4.791, 6.992, 19.98], [3.325, 1.82, 22.011], [8.576, 8.818, 22.01], [8.573, 5.32, 22.009], [3.602, 3.548, 18.534], [9.968, 0.182, 20.07], [4.959, 1.502, 18.097], [4.779, 3.488, 20.155], [8.252, 3.57, 23.827], [5.852, 1.811, 21.817], [3.134, 7.306, 17.841], [0.601, 1.81, 21.815], [6.274, 1.832, 19.724], [7.282, 7.154, 19.974], [7.104, 1.817, 23.401], [6.03, 8.756, 19.652], [10.233, 1.942, 15.855], [1.14, 5.384, 19.768], [0.902, 1.88, 19.738], [8.287, 4.08, 14.471], [4.439, 3.57, 22.303], [8.835, 3.622, 18.499], [3.002, 7.068, 23.825], [5.853, 8.817, 21.817], [1.482, 4.137, 15.742], [9.69, 0.07, 22.298], [7.105, 5.319, 23.401], [3.325, 8.819, 22.01], [0.562, 3.571, 23.769], [4.44, 7.071, 22.3], [5.812, 0.07, 23.773], [0.561, 0.069, 23.771], [7.194, 0.044, 19.839], [8.746, 0.105, 18.313], [9.046, 2.257, 14.382], [9.69, 7.07, 22.298], [2.159, 9.237, 18.02], [6.585, 0.214, 15.943], [8.356, 7.051, 14.855], [8.712, 7.278, 18.492], [7.53, 8.774, 18.112], [9.765, 5.537, 14.616], [9.487, 0.222, 16.442], [9.779, 8.95, 15.862], [3.412, 0.055, 18.704], [3.09, 2.563, 12.076], [2.474, 1.722, 18.251], [5.226, 5.051, 15.823], [6.81, 5.628, 15.036], [5.387, 4.691, 17.919], [8.548, 4.14, 12.483], [6.54, 3.214, 15.537], [9.09, 8.641, 14.25], [5.68, 1.648, 16.166], [4.081, 4.51, 14.344], [2.936, 2.982, 14.894], [0.261, 5.549, 16.21], [1.5, 1.759, 14.866], [4.406, 6.616, 16.39], [2.062, 3.554, 19.973]]}, "structure_after_r2SCAN": {"cell_angstrom": [10.5, 10.5, 29.0], "elements": "O O O O Si O O Si O O O Si O O Si O O Si O O O O O O O O O O Si O Si O Si O O Si O Si O O O O Si O Si O O Si O O Si Si Si O O Si O O O O O Si Si O Si Si O Si Si Si O O O O O O O O O O O Hf Hf O Hf Hf O O O O O O O O O O O O O Hf O Hf O Hf O O O Hf O O O O Hf O O O O O Hf O Hf O Hf Hf Hf Hf Hf Hf Hf Hf O O O Hf Hf O O Hf O O O Hf O Hf O O Li Nb O O O Li Nb O O Nb O O O O O Nb O Nb Nb O O O", "tags": "101111010100111100110011010010011000100010010101010101110000000101001001112111112221212111222121222222121211122211112212112111112122122222221112111111111111111111111111", "positions_angstrom": [[1.502, 1.958, 9.81], [8.316, 8.392, 5.352], [5.221, 4.088, 11.473], [1.649, 0.434, 11.93], [1.676, 1.97, 11.43], [9.523, 3.839, 16.162], [6.318, 6.711, 5.173], [4.742, 2.527, 11.419], [1.421, 1.264, 5.427], [6.64, 0.329, 10.105], [6.534, 1.057, 5.852], [5.37, 5.598, 5.865], [4.392, 9.464, 10.248], [4.389, 5.092, 9.419], [8.858, 8.935, 12.675], [0.429, 2.879, 11.921], [9.181, 1.003, 5.493], [1.27, 0.757, 8.724], [7.732, 10.11, 12.426], [8.542, 1.752, 11.231], [0.269, 9.429, 5.628], [5.67, 9.144, 5.66], [8.215, 7.518, 12.108], [3.287, 7.442, 9.02], [2.613, 5.385, 7.468], [6.672, 6.154, 10.478], [7.86, 4.992, 8.029], [8.038, 2.604, 7.21], [5.197, 5.557, 10.742], [3.978, 0.631, 5.628], [2.709, 4.539, 6.084], [9.198, 6.235, 9.907], [3.595, 8.059, 10.5], [3.137, 3.019, 6.381], [5.168, 0.045, 7.925], [8.206, 8.943, 8.252], [1.068, 9.909, 9.581], [0.126, 0.5, 6.01], [1.202, 4.577, 5.491], [2.591, 0.856, 7.797], [10.277, 8.85, 17.989], [9.595, 8.329, 7.673], [6.825, 8.054, 5.934], [4.37, 6.864, 11.326], [2.78, 1.459, 6.296], [4.469, 1.675, 10.042], [8.992, 4.563, 5.69], [8.003, 7.094, 10.572], [10.44, 6.802, 5.699], [5.966, 1.718, 12.169], [10.389, 5.257, 6.172], [1.127, 9.578, 11.18], [3.793, 6.082, 8.308], [10.188, 9.207, 11.746], [9.491, 3.671, 9.82], [7.242, 0.844, 11.526], [3.939, 5.173, 5.196], [8.042, 10.459, 7.686], [7.034, 8.044, 7.563], [0.086, 0.824, 7.623], [4.993, 6.322, 7.265], [9.786, 8.22, 6.058], [7.77, 4.099, 6.679], [8.017, 8.549, 9.8], [9.235, 4.966, 8.898], [5.133, 0.234, 9.533], [6.305, 4.276, 6.021], [5.329, 0.082, 6.302], [9.382, 3.134, 11.351], [7.97, 1.132, 6.574], [10.423, 5.112, 7.806], [2.243, 8.407, 11.33], [8.164, 5.458, 18.118], [4.126, 3.382, 16.201], [6.157, 7.094, 23.482], [9.441, 6.925, 16.443], [7.616, 3.592, 19.706], [7.964, 1.925, 17.851], [4.976, 0.088, 19.894], [1.739, 6.964, 16.226], [8.919, 1.842, 21.72], [2.199, 8.839, 23.109], [4.786, 0.09, 22.009], [4.39, 1.516, 14.61], [10.033, 3.592, 22.009], [6.51, 5.37, 19.394], [6.198, 5.337, 21.526], [4.836, 8.984, 17.911], [2.318, 7.3, 19.351], [10.303, 7.07, 19.806], [8.599, 7.088, 23.535], [3.347, 0.09, 23.533], [3.67, 5.341, 21.721], [10.555, 2.056, 17.812], [0.906, 7.092, 23.481], [10.344, 3.564, 19.905], [6.157, 3.59, 23.484], [0.949, 8.838, 21.524], [3.347, 3.59, 23.537], [2.199, 5.34, 23.109], [8.598, 0.089, 23.533], [7.451, 8.839, 23.11], [2.383, 0.094, 19.842], [2.2, 1.838, 23.109], [3.041, 5.385, 18.066], [0.948, 5.341, 21.522], [0.276, 5.15, 17.891], [1.141, 8.924, 19.416], [5.127, 7.006, 19.776], [3.67, 1.841, 21.72], [8.921, 8.839, 21.72], [8.919, 5.341, 21.719], [3.89, 3.589, 18.226], [10.294, 0.207, 19.77], [5.255, 1.514, 17.788], [5.086, 3.504, 19.854], [8.598, 3.592, 23.536], [6.197, 1.832, 21.527], [3.318, 7.349, 17.453], [0.947, 1.831, 21.525], [6.579, 1.856, 19.424], [7.594, 7.174, 19.686], [7.45, 1.838, 23.111], [6.322, 8.766, 19.361], [10.444, 1.957, 15.598], [1.445, 5.417, 19.461], [1.219, 1.914, 19.438], [8.46, 4.107, 14.284], [4.784, 3.591, 22.013], [9.134, 3.65, 18.244], [3.347, 7.09, 23.534], [6.198, 8.838, 21.526], [1.722, 4.189, 15.412], [10.036, 0.091, 22.008], [7.45, 5.34, 23.111], [3.67, 8.84, 21.719], [0.907, 3.592, 23.478], [4.785, 7.092, 22.01], [6.157, 0.091, 23.482], [0.906, 0.09, 23.481], [7.489, 0.056, 19.564], [9.021, 0.094, 18.055], [9.217, 2.277, 14.169], [10.036, 7.091, 22.007], [2.409, 9.308, 17.707], [6.807, 0.25, 15.624], [8.485, 7.078, 14.686], [9.005, 7.276, 18.23], [7.816, 8.786, 17.834], [9.969, 5.562, 14.339], [9.747, 0.232, 16.194], [10.095, 8.942, 15.679], [3.703, 0.072, 18.426], [3.154, 2.566, 12.101], [2.775, 1.743, 17.974], [5.414, 5.071, 15.537], [7.017, 5.658, 14.809], [5.64, 4.724, 17.624], [8.59, 4.155, 12.309], [6.729, 3.232, 15.264], [9.205, 8.681, 14.178], [5.862, 1.652, 15.837], [4.281, 4.546, 14.06], [3.134, 2.991, 14.564], [0.48, 5.562, 15.898], [1.704, 1.772, 14.63], [4.623, 6.654, 16.069], [2.373, 3.592, 19.668]]}, "run_times": ["melt and quench of 2 cells with the learned potential PET-MAD, 64 runs (168 atoms): 2,368 to 6,025 s each on 4 vCPUs (AMD EPYC, Intel Xeon).", "r²SCAN relaxation, 128 runs (168 atoms): 86 to 1,017 s each on 16 vCPUs (AMD EPYC, Intel Xeon).", "HSE06 single point, 4 runs (168 atoms): 381 to 480 s each on 16 vCPUs (AMD EPYC)."]}